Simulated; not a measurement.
{"formula": "SrLaSe2F", "space_group": "P4/nmm", "property": "electric field gradients and quadrupole couplings", "method": {"name": "r²SCAN+rVV10", "program": "dft", "known_error": "In our tests on 74 crystals, 83 quadrupole couplings of various elements lay typically 10% from the measured ones, and within 25% four times in five, though small ones can be far off."}, "notes": ["The gradients are for atoms at rest. Vzz is the tensor's principal value of largest size. A coupling is the size of eQVzz/h, for the isotope's tabulated quadrupole moment Q (Stone, IAEA, INDC(NDS)-0833, 2021). A site's number counts its element's sites in the structure's order."], "caution": "The crystal's structure or ground state is in some doubt; see the notes after the results.", "structure": {"origin_choice": 2, "cell": {"a": 4.239, "c": 14.615}, "sites": [["Sr", "2c", 0.25, 0.25, 0.0904], ["La", "2c", 0.25, 0.25, 0.6293], ["Se", "2c", 0.25, 0.25, 0.4068], ["Se", "2c", 0.25, 0.25, 0.8158], ["F", "2a", 0.75, 0.25, 0]], "relaxed_in": "r²SCAN+rVV10", "starting_structure": "a calculated one from the Alexandria database"}, "values": {"sites": {"Sr": {"Vzz_1e21_V_per_m2": 4.31, "asymmetry": 0.0, "isotope": "87Sr", "quadrupole_coupling_size_MHz": 31.8, "highest_NQR_line_MHz": 5.3}, "La": {"Vzz_1e21_V_per_m2": -8.09, "asymmetry": 0.0, "Vzz_axis": "along c (towards a neighbouring Se)", "isotope": "139La", "quadrupole_coupling_size_MHz": 40.3, "highest_NQR_line_MHz": 8.64}, "Se1": {"Vzz_1e21_V_per_m2": -3.54, "asymmetry": 0.0}, "Se2": {"Vzz_1e21_V_per_m2": -7.95, "asymmetry": 0.0}, "F": {"Vzz_1e21_V_per_m2": -0.42, "asymmetry": 0.0}}}, "ground_state": {"method": "r²SCAN+rVV10", "program": "dft", "energy_above_hull_meV_per_atom": 133, "magnetic_order": "none"}, "notes_on_the_results": {"notes": ["The remaining notes are on the crystal's structure and ground state.", "In r²SCAN+rVV10, a gap as narrow as this crystal's is often half the real one, or less."]}, "run_times": {"this_property": ["r²SCAN+rVV10 single point with electric field gradients (10 atoms, 243 k-points): 17 s on 4 vCPUs (AMD EPYC)."]}}